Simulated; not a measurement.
{"formula": "Y2Rh2Ir3B4", "space_group": "Fmmm", "property": "Bader charges", "method": {"name": "r²SCAN, with Bader's analysis of the density", "program": "our DFT code", "known_error": "In our tests on over 100 crystals, our DFT code's and VASP's mean charges of an element differed by 0.01 e in the median, and by about 0.3 e at most, in perchlorates, where our DFT code's match a calculation with all the electrons."}, "notes": ["A Bader charge is not an oxidation state: in a salt it's usually smaller, and in an alloy it also counts how the atoms share the space.", "Our own script averages the atoms' charges, and gives any maximum of the density on a bond between two like atoms of a non-metal or metalloid to those atoms.", "Electrons between the atoms, as in an electride, count as an atom's unless the density has a maximum there.", "The values leave out spin–orbit coupling."], "structure": {"cell": {"a": 5.437, "b": 9.741, "c": 11.353}, "sites": [["Y", "8i", 0, 0, 0.3592], ["Rh", "8e", 0.25, 0.25, 0], ["Ir", "4a", 0, 0, 0], ["Ir", "8f", 0.25, 0.25, 0.25], ["B", "16m", 0, 0.1541, 0.1341]], "relaxed_in": "r²SCAN", "starting_structure": "a calculated one from the Open Quantum Materials Database"}, "values": {"mean_charges_e": {"Y": 1.8, "Rh": -0.33, "Ir": -1.0, "B": 0.01}, "mean_basin_volumes_Å3": {"Y": 14.3, "Rh": 15.9, "Ir": 19.2, "B": 8.0}}, "ground_state": {"method": "r²SCAN", "program": "our DFT code", "energy_above_hull_meV_per_atom": 0, "magnetic_order": "none"}, "run_times": {"this_property": ["Our DFT code, r²SCAN single point with Bader charges (11 atoms, 9×9×9 k-mesh): 16 s on 16 vCPUs (AMD EPYC)."]}}